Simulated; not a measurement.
{"formula": "NaAlGe", "space_group": "P4/nmm", "property": "sound and Debye temperature", "units": {"Debye temperature": "K", "longitudinal speed of sound": "km/s", "transverse speed of sound": "km/s"}, "notes": ["The starting structure is a measured one from the Crystallography Open Database, with 6 atoms in the primitive cell.", "A method without structure_from relaxed the crystal itself. Its time sums all of its runs on this crystal, with any search of magnetic orders. A method with structure_from starts from that ground state, whose runs its time leaves out, and so does one with relaxed_again_from, which then relaxes the crystal by its own method. Runs on elements and free atoms, which many crystals share, are mostly left out too. Machines differ, so like runs' times can differ severalfold. K-points are counted before symmetry."], "notes_on_several_methods": [{"methods": ["B3LYP, from the polycrystal's moduli", "PBE0, from the polycrystal's moduli", "r²SCAN0, from the polycrystal's moduli", "r²SCANh, from the polycrystal's moduli"], "note": "With unscreened exchange a metal's shear constants may be further off."}, {"methods": ["B3LYP, from the polycrystal's moduli", "HSE06+D3, from the polycrystal's moduli", "HSE06, from the polycrystal's moduli", "HSEsol, from the polycrystal's moduli", "PBE0, from the polycrystal's moduli", "r²SCAN0, from the polycrystal's moduli", "r²SCANh, from the polycrystal's moduli"], "note": "Those differ slightly, which adds to the error of any difference between the runs, and can by itself fail a check."}], "calculated": {"the local density approximation": [{"method": "LDA, from the elastic constants", "program": "our DFT code", "structure_from": "LDA", "calculation": "Christoffel's equation for sound", "values": {"longitudinal speed of sound": 4.7, "transverse speed of sound": 2.65, "Debye temperature": 321}, "vCPU_hours": 0.36, "longest_run": "Our DFT code, LDA relaxation in a fixed cell for the elastic constants (6 atoms, 2,890 k-points, 6 steps): 30 s on 16 vCPUs (AMD EPYC)"}], "GGAs": [{"method": "AM05, from the elastic constants", "program": "VASP 6.6.1", "structure_from": "AM05", "calculation": "Christoffel's equation for sound", "values": {"longitudinal speed of sound": 4.59, "transverse speed of sound": 2.65, "Debye temperature": 316}}, {"method": "BLYP, from the elastic constants", "program": "our DFT code", "structure_from": "BLYP", "calculation": "Christoffel's equation for sound", "values": {"longitudinal speed of sound": 4.23, "transverse speed of sound": 2.34, "Debye temperature": 272}, "vCPU_hours": 0.53, "longest_run": "Our DFT code, BLYP relaxation in a fixed cell for the elastic constants (6 atoms, 2,304 k-points, 4 steps): 41 s on 16 vCPUs (Intel Xeon)"}, {"method": "PBE, from the elastic constants", "program": "our DFT code", "structure_from": "PBE", "calculation": "Christoffel's equation for sound", "values": {"longitudinal speed of sound": 4.53, "transverse speed of sound": 2.57, "Debye temperature": 304}, "vCPU_hours": 0.46, "longest_run": "Our DFT code, PBE relaxation in a fixed cell for the elastic constants (6 atoms, 2,304 k-points, 5 steps): 49 s on 16 vCPUs (AMD EPYC)"}, {"method": "PBEsol, from the elastic constants", "program": "our DFT code", "structure_from": "PBEsol", "calculation": "Christoffel's equation for sound", "values": {"longitudinal speed of sound": 4.61, "transverse speed of sound": 2.62, "Debye temperature": 314}, "vCPU_hours": 0.51, "longest_run": "Our DFT code, PBEsol relaxation in a fixed cell for the elastic constants (6 atoms, 2,304 k-points, 4 steps): 40 s on 16 vCPUs (AMD EPYC)"}, {"method": "revPBE, from the elastic constants", "program": "our DFT code", "structure_from": "revPBE", "calculation": "Christoffel's equation for sound", "values": {"longitudinal speed of sound": 4.44, "transverse speed of sound": 2.53, "Debye temperature": 297}, "vCPU_hours": 0.38, "longest_run": "Our DFT code, revPBE relaxation in a fixed cell for the elastic constants (6 atoms, 2,304 k-points, 4 steps): 28 s on 16 vCPUs (AMD EPYC)"}, {"method": "RPBE, from the elastic constants", "program": "our DFT code", "structure_from": "RPBE", "calculation": "Christoffel's equation for sound", "values": {"longitudinal speed of sound": 4.45, "transverse speed of sound": 2.53, "Debye temperature": 296}, "vCPU_hours": 0.55, "longest_run": "Our DFT code, RPBE relaxation in a fixed cell for the elastic constants (6 atoms, 2,304 k-points, 4 steps): 51 s on 16 vCPUs (AMD EPYC)"}], "GGAs with dispersion forces": [{"method": "BEEF-vdW, from the elastic constants", "program": "VASP 6.6.1", "structure_from": "BEEF-vdW", "calculation": "Christoffel's equation for sound", "values": {"longitudinal speed of sound": 4.68, "transverse speed of sound": 2.67, "Debye temperature": 316}}, {"method": "optB86b-vdW, from the elastic constants", "program": "VASP 6.6.1", "structure_from": "optB86b-vdW", "calculation": "Christoffel's equation for sound", "values": {"longitudinal speed of sound": 4.64, "transverse speed of sound": 2.66, "Debye temperature": 317}}, {"method": "optB88-vdW, from the elastic constants", "program": "VASP 6.6.1", "structure_from": "optB88-vdW", "calculation": "Christoffel's equation for sound", "values": {"longitudinal speed of sound": 4.56, "transverse speed of sound": 2.6, "Debye temperature": 308}}, {"method": "PBE+D3, from the elastic constants", "program": "our DFT code", "structure_from": "PBE+D3", "calculation": "Christoffel's equation for sound", "values": {"longitudinal speed of sound": 4.75, "transverse speed of sound": 2.7, "Debye temperature": 325}, "vCPU_hours": 0.42, "longest_run": "Our DFT code, PBE+D3 relaxation in a fixed cell for the elastic constants (6 atoms, 2,890 k-points, 6 steps): 33 s on 16 vCPUs (AMD EPYC)"}, {"method": "rev-vdW-DF2, from the elastic constants", "program": "VASP 6.6.1", "structure_from": "rev-vdW-DF2", "calculation": "Christoffel's equation for sound", "values": {"longitudinal speed of sound": 4.58, "transverse speed of sound": 2.62, "Debye temperature": 312}}, {"method": "revPBE+D3, from the elastic constants", "program": "our DFT code", "structure_from": "revPBE+D3", "calculation": "Christoffel's equation for sound", "values": {"longitudinal speed of sound": 4.86, "transverse speed of sound": 2.78, "Debye temperature": 336}, "vCPU_hours": 0.41, "longest_run": "Our DFT code, revPBE+D3 relaxation in a fixed cell for the elastic constants (6 atoms, 2,890 k-points, 5 steps): 34 s on 16 vCPUs (AMD EPYC)"}, {"method": "rVV10, from the elastic constants", "program": "VASP 6.6.1", "structure_from": "rVV10", "calculation": "Christoffel's equation for sound", "values": {"longitudinal speed of sound": 4.51, "transverse speed of sound": 2.53, "Debye temperature": 299}}, {"method": "vdW-DF-cx, from the elastic constants", "program": "VASP 6.6.1", "structure_from": "vdW-DF-cx", "calculation": "Christoffel's equation for sound", "values": {"longitudinal speed of sound": 4.64, "transverse speed of sound": 2.69, "Debye temperature": 319}}, {"method": "vdW-DF2, from the elastic constants", "program": "VASP 6.6.1", "structure_from": "vdW-DF2", "calculation": "Christoffel's equation for sound", "values": {"longitudinal speed of sound": 4.17, "transverse speed of sound": 2.29, "Debye temperature": 265}}, {"method": "vdW-DF3-opt2, from the elastic constants", "program": "VASP 6.6.1", "structure_from": "vdW-DF3-opt2", "calculation": "Christoffel's equation for sound", "values": {"longitudinal speed of sound": 4.61, "transverse speed of sound": 2.63, "Debye temperature": 314}}], "meta-GGAs": [{"method": "LAK, from the elastic constants", "program": "VASP 6.6.1", "structure_from": "LAK", "calculation": "Christoffel's equation for sound", "values": {"longitudinal speed of sound": 4.92, "transverse speed of sound": 2.88, "Debye temperature": 340}}, {"method": "MS2, from the elastic constants", "program": "VASP 6.6.1", "structure_from": "MS2", "calculation": "Christoffel's equation for sound", "values": {"longitudinal speed of sound": 4.67, "transverse speed of sound": 2.61, "Debye temperature": 309}}, {"method": "revTPSS, from the elastic constants", "program": "VASP 6.6.1", "structure_from": "revTPSS", "calculation": "Christoffel's equation for sound", "values": {"longitudinal speed of sound": 4.69, "transverse speed of sound": 2.7, "Debye temperature": 322}}, {"method": "r²SCAN+D3, from the elastic constants", "program": "our DFT code", "structure_from": "r²SCAN+D3", "calculation": "Christoffel's equation for sound", "values": {"longitudinal speed of sound": 5.03, "transverse speed of sound": 2.95, "Debye temperature": 353}, "vCPU_hours": 0.82, "longest_run": "Our DFT code, r²SCAN+D3 relaxation in a fixed cell for the elastic constants (6 atoms, 2,890 k-points, 3 steps): 56 s on 16 vCPUs (Intel Xeon)"}, {"method": "r²SCAN+D4, from the elastic constants", "program": "our DFT code", "structure_from": "r²SCAN+D4", "calculation": "Christoffel's equation for sound", "values": {"longitudinal speed of sound": 4.96, "transverse speed of sound": 2.92, "Debye temperature": 347}, "vCPU_hours": 0.95, "longest_run": "Our DFT code, r²SCAN+D4 relaxation in a fixed cell for the elastic constants (6 atoms, 2,560 k-points, 4 steps): 80 s on 16 vCPUs (AMD EPYC)"}, {"method": "r²SCAN+rVV10, from the elastic constants", "program": "our DFT code", "structure_from": "r²SCAN+rVV10", "calculation": "Christoffel's equation for sound", "values": {"longitudinal speed of sound": 4.96, "transverse speed of sound": 2.91, "Debye temperature": 347}, "vCPU_hours": 0.75, "longest_run": "Our DFT code, r²SCAN+rVV10 relaxation in a fixed cell for the elastic constants (6 atoms, 2,560 k-points, 4 steps): 58 s on 16 vCPUs (AMD EPYC)"}, {"method": "r²SCAN, from the elastic constants", "program": "our DFT code", "structure_from": "r²SCAN", "calculation": "Christoffel's equation for sound", "values": {"longitudinal speed of sound": 4.91, "transverse speed of sound": 2.88, "Debye temperature": 342}, "vCPU_hours": 1.3, "longest_run": "Our DFT code, r²SCAN relaxation in a fixed cell for the elastic constants (6 atoms, 2,304 k-points, 5 steps): 2.0 min on 16 vCPUs (AMD EPYC)"}, {"method": "r²SCAN, from the elastic constants", "program": "VASP 6.6.1", "structure_from": "r²SCAN", "calculation": "Christoffel's equation for sound", "values": {"longitudinal speed of sound": 4.92, "transverse speed of sound": 2.9, "Debye temperature": 344}}, {"method": "SCAN, from the elastic constants", "program": "VASP 6.6.1", "structure_from": "SCAN", "calculation": "Christoffel's equation for sound", "values": {"longitudinal speed of sound": 4.8, "transverse speed of sound": 2.75, "Debye temperature": 328}}], "hybrid functionals": [{"method": "B3LYP, from the polycrystal's moduli", "program": "our DFT code", "structure_from": "B3LYP", "calculation": "small strains in a hybrid", "notes": ["Our DFT code strained the relaxed crystal in B3LYP. Its stresses are corrected for a coarse k-mesh by runs of r²SCAN."], "values": {"Debye temperature": 297}, "vCPU_hours": 3.5, "longest_run": "Our DFT code, B3LYP relaxation in a fixed cell for the elastic constants (6 atoms, 108 k-points, 5 steps): 2.3 min on 16 vCPUs (AMD EPYC)", "notes_on_the_results": {"notes": ["With 128 k-points on the coarse mesh in place of 108, the bulk and shear moduli are 36.7 and 19.1 GPa, and single strains' stiffnesses move by up to 4%."]}}, {"method": "HSE06+D3, from the polycrystal's moduli", "program": "our DFT code", "structure_from": "HSE06+D3", "calculation": "small strains in HSE06", "notes": ["Our DFT code strained the relaxed crystal in HSE06+D3. Its stresses are corrected for a coarse k-mesh by runs of r²SCAN+rVV10."], "values": {"Debye temperature": 356}, "vCPU_hours": 4.0, "longest_run": "Our DFT code, HSE06+D3 relaxation in a fixed cell for the elastic constants (6 atoms, 108 k-points, 6 steps): 4.6 min on 16 vCPUs (AMD EPYC)", "notes_on_the_results": {"notes": ["With 128 k-points on the coarse mesh in place of 108, the bulk and shear moduli are 48.7 and 29.0 GPa, and single strains' stiffnesses move by up to 1%."]}}, {"method": "HSE06, from the polycrystal's moduli", "program": "our DFT code", "structure_from": "HSE06", "calculation": "small strains in HSE06", "notes": ["Our DFT code strained the relaxed crystal in HSE06. Its stresses are corrected for a coarse k-mesh by runs of r²SCAN."], "values": {"Debye temperature": 322}, "vCPU_hours": 3.6, "longest_run": "Our DFT code, HSE06 relaxation in a fixed cell for the elastic constants (6 atoms, 108 k-points, 6 steps): 4.3 min on 16 vCPUs (AMD EPYC)", "notes_on_the_results": {"notes": ["With 128 k-points on the coarse mesh in place of 108, the bulk and shear moduli are 40.5 and 23.2 GPa, and single strains' stiffnesses move by up to 2%."]}}, {"method": "HSEsol, from the polycrystal's moduli", "program": "our DFT code", "structure_from": "HSEsol", "calculation": "small strains in a hybrid", "notes": ["Our DFT code strained the relaxed crystal in HSEsol. Its stresses are corrected for a coarse k-mesh by runs of r²SCAN."], "values": {"Debye temperature": 329}, "vCPU_hours": 3.6, "longest_run": "Our DFT code, r²SCAN relaxation in a fixed cell for the elastic constants (6 atoms, 2,560 k-points, 5 steps): 1.8 min on 16 vCPUs (AMD EPYC)", "notes_on_the_results": {"notes": ["With 128 k-points on the coarse mesh in place of 108, the bulk and shear moduli are 41.9 and 24.5 GPa, and single strains' stiffnesses move by up to 2%."]}}, {"method": "PBE0, from the polycrystal's moduli", "program": "our DFT code", "structure_from": "PBE0", "calculation": "small strains in a hybrid", "notes": ["Our DFT code strained the relaxed crystal in PBE0. Its stresses are corrected for a coarse k-mesh by runs of r²SCAN."], "values": {"Debye temperature": 326}, "vCPU_hours": 2.5, "longest_run": "Our DFT code, r²SCAN relaxation in a fixed cell for the elastic constants (6 atoms, 2,304 k-points, 5 steps): 96 s on 16 vCPUs (AMD EPYC)", "notes_on_the_results": {"notes": ["With 128 k-points on the coarse mesh in place of 108, the bulk and shear moduli are 41.1 and 25.1 GPa, and single strains' stiffnesses move by up to 20%."]}}, {"method": "r²SCAN0, from the polycrystal's moduli", "program": "our DFT code", "structure_from": "r²SCAN0", "calculation": "small strains in a hybrid", "notes": ["Our DFT code strained the relaxed crystal in r²SCAN0. Its stresses are corrected for a coarse k-mesh by runs of r²SCAN."], "values": {"Debye temperature": 351}, "vCPU_hours": 2.0, "longest_run": "Our DFT code, r²SCAN relaxation in a fixed cell for the elastic constants (6 atoms, 2,304 k-points, 6 steps): 60 s on 16 vCPUs (AMD EPYC)", "notes_on_the_results": {"notes": ["With 128 k-points on the coarse mesh in place of 108, the bulk and shear moduli are 44.1 and 29.5 GPa, and single strains' stiffnesses move by up to 19%."]}}, {"method": "r²SCANh, from the polycrystal's moduli", "program": "our DFT code", "structure_from": "r²SCANh", "calculation": "small strains in a hybrid", "notes": ["Our DFT code strained the relaxed crystal in r²SCANh. Its stresses are corrected for a coarse k-mesh by runs of r²SCAN."], "values": {"Debye temperature": 343}, "vCPU_hours": 4.5, "longest_run": "Our DFT code, r²SCANh relaxation in a fixed cell for the elastic constants (6 atoms, 108 k-points, 5 steps): 3.1 min on 16 vCPUs (Intel Xeon)", "notes_on_the_results": {"notes": ["With 128 k-points on the coarse mesh in place of 108, the bulk and shear moduli are 42.4 and 26.3 GPa, and single strains' stiffnesses move by up to 3%."]}}]}, "without_a_value": [{"methods": ["Christoffel's equation for sound, on OFR2 in VASP"], "why": "It ran, and gave no value of this that we count. Its report says: Sound, from the elastic constants by VASP's OFR2: not settled. The different strains' stresses disagree too much to give reliable elastic constants."}], "notes_on_the_results": {"notes_on_several_methods": [{"methods": ["LAK, from the elastic constants", "MS2, from the elastic constants", "revTPSS, from the elastic constants", "r²SCAN, from the elastic constants in VASP 6.6.1, on the structure from r²SCAN", "SCAN, from the elastic constants"]}]}}